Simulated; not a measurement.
{"formula": "SrY3V4O16", "space_group": "P-4m2", "property": "magnetic moments under pressure", "method": {"name": "r²SCAN, from cells of slightly less and more volume with the shape and atoms relaxed, at 0 K", "program": "dft", "known_error": "In our tests of r²SCAN on three strongly magnetic metals, the net moment's fall with pressure was within 12% of the measured one in two of them, but three times too small in YFe₂, and in 29 crystals whose d ln m/d ln V was 1 or more, another meta-GGA found no magnetic order in half, and typically differed by a factor of two in the rest."}, "notes": ["The remaining notes are on the crystal's structure and ground state.", "Without a U, r²SCAN can turn an insulating oxide or halide with moments into a metal.", "r²SCAN can give a metal moments that are too large, or that the real one lacks, and can choose the wrong order."], "caution": "The crystal's structure or ground state is in some doubt; see the notes after the results.", "structure": {"cell": {"a": 7.226, "c": 6.35}, "sites": [["Sr", "1a", 0, 0, 0], ["Y", "1c", 0.5, 0.5, 0.5], ["Y", "2g", 0, 0.5, 0.2437], ["V", "1b", 0.5, 0.5, 0], ["V", "1d", 0, 0, 0.5], ["V", "2g", 0, 0.5, 0.7422], ["O", "4j", 0.1908, 0, 0.6586], ["O", "4j", 0.3252, 0, 0.0819], ["O", "4k", 0.1851, 0.5, 0.5703], ["O", "4k", 0.3174, 0.5, 0.1717]], "relaxed_in": "r²SCAN", "starting_structure": "a guess, made by putting other elements into another crystal's structure, and relaxing or resizing it with learned potentials"}, "values": {"log_moment_slope_with_log_volume": 0.4, "hydrostatic_bulk_modulus_GPa": 119}, "ground_state": {"method": "r²SCAN", "program": "dft", "energy_above_hull_meV_per_atom": 81, "magnetic_order": "ferromagnetic", "kind_of_order_is_decided_in_this_method": false}, "notes_on_the_results": {"notes": ["With 2% less and more volume (steps of 0.02 in ln V), and the shape and atoms relaxed, in the same magnetic order, the pressure changes by +2.51 and −2.25 GPa, which is a bulk modulus of 119 GPa. Each 1% of volume changes a by 0.40% and c by 0.20%.", "The integral of the spin density's size, which is 0.06 μB per atom, changes by −0.81% when squeezed and by +0.79% when stretched, so d ln m/d ln V is 0.40. The net moment doesn't change.", "The remaining notes are on the crystal's structure and ground state.", "The magnetic order is undecided, since the lowest states are too close to rank with confidence.", "The ground state's Fermi level lies about 0.2 eV below a gap of about 3.3 eV, with 1 hole between them for every 24 atoms. A functional without exact exchange, or a high symmetry, can spread out a carrier that the real crystal traps."]}, "run_times": {"this_property": ["r²SCAN relaxation in a fixed cell, 5 runs (24 atoms, 250 k-points, spin-polarised): from 47 s (2 steps) to 81 s (5 steps) on 16 vCPUs (AMD EPYC), summing to 5.0 min."]}}